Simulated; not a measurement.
{"formula": "Ni2ZrSn", "space_group": "Fm-3m", "property": "relaxed structure and ground state", "method": {"name": "BEEF-vdW", "program": "VASP 6.6.1", "in_general": "The crystal is relaxed with density functional theory in VASP, a plane-wave PAW code, using BEEF-vdW, a nonlocal van der Waals functional that was trained on molecules, solids and surfaces, with spin. DFT starts from a learned potential's guess (PET-MAD or PET-OMat) where that lies near the starting structure, and from the starting structure too where the guess goes far. A few collinear magnetic orders are tried wherever a moment survives, and the relaxation keeps the starting symmetry unless such an order lowers it. All this is at 0 K, for perfectly ordered crystals, without zero-point energy, spin–orbit coupling or a Hubbard U. VASP gives the energies, forces and stresses, and our own optimiser moves the atoms and the cell, with the stress corrected for the finite cutoff."}, "values": {"volume_Å3_per_atom": 15.92, "density_g_per_cm3": 8.54, "formation_energy_eV_per_atom": -0.501, "band_gap_eV": 0.0, "magnetic_order": "none"}, "structure": {"cell": {"a": 6.338}, "sites": [["Ni", "8c", 0.25, 0.25, 0.25], ["Zr", "4a", 0, 0, 0], ["Sn", "4b", 0.5, 0.5, 0.5]], "relaxed_in": "BEEF-vdW", "starting_structure": "a measured one from the Crystallography Open Database", "before_relaxation": {"space_group": "Fm-3m", "cell": {"a": 6.276}, "sites": [["Ni", "8c", 0.25, 0.25, 0.25], ["Zr", "4a", 0, 0, 0], ["Sn", "4b", 0.5, 0.5, 0.5]]}}, "measured": ["Measured at an unlisted temperature: a = 6.276 Å (Journal of Magnetism and Magnetic Materials 30, 374, 1983; COD 1539558). The relaxed volume is 3.0% larger."], "notes_on_the_results": {"notes": ["Relaxed Ni₂ZrSn: space group Fm-3m, 4 atoms in the primitive cell, 15.92 Å³ per atom, 8.54 g/cm³", "Neighbours: Ni has 4 Sn at 2.74 Å, 4 Zr at 2.74 Å and 6 Ni at 3.17 Å. Zr has 8 Ni at 2.74 Å and 6 Sn at 3.17 Å. Sn has 8 Ni at 2.74 Å and 6 Zr at 3.17 Å.", "Formation energy: −0.501 eV per atom, from ferromagnetic fcc Ni (space group Fm-3m), hcp Zr (space group P6_3/mmc) and grey Sn (space group Fd-3m).", "Magnetism: no moments. No lower state came from starting with parallel spins.", "Band gap (BEEF-vdW): none, so it is a metal. The density of states at the Fermi level, averaged over about 0.1 eV, is 0.56 per eV per atom."]}, "run_times": {"this_calculation": ["VASP, BEEF-vdW single point, 3 runs (4 atoms, light settings): from 19 s (7×7×7 k-mesh) to 63 s (7×7×7 k-mesh, spin-polarised) on 16 vCPUs, summing to 1.8 min.", "The learned potential PET-OMat, finite-difference Hessian to precondition DFT's relaxation, 2 runs (4 atoms): 9 to 11 s each on 4 vCPUs (Intel Xeon).", "VASP, BEEF-vdW relaxation, 2 runs (4 atoms, 3 steps): 95 s (7×7×7 k-mesh) and 3.2 min (12×12×12 k-mesh) on 16 vCPUs.", "VASP, BEEF-vdW single point with band energies (4 atoms, 9×9×9 k-mesh, bands at 72 k-points): 74 s on 16 vCPUs (AMD EPYC).", "Together these used 2.1 vCPU-hours."]}}